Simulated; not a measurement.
{"formula": "ZrP2", "space_group": "Pnma", "property": "Bader charges", "method": {"name": "r²SCAN, with Bader's analysis of the density", "program": "our DFT code", "known_error": "In our tests on over 100 crystals, our DFT code's and VASP's mean charges of an element differed by 0.01 e in the median, and by about 0.3 e at most, in perchlorates, where our DFT code's match a calculation with all the electrons."}, "notes": ["Sites are numbered by element in the order of the structure's list, and are given only where an element's atoms differ by 0.05 e or more.", "A Bader charge is not an oxidation state: in a salt it's usually smaller, and in an alloy it also counts how the atoms share the space.", "Our own script averages the atoms' charges, and gives any maximum of the density on a bond between two like atoms of a non-metal or metalloid to those atoms.", "Electrons between the atoms, as in an electride, count as an atom's unless the density has a maximum there."], "structure": {"cell": {"a": 6.516, "b": 3.527, "c": 8.793}, "sites": [["Zr", "4c", 0.2185, 0.25, 0.1623], ["P", "4c", 0.097, 0.25, 0.8545], ["P", "4c", 0.108, 0.25, 0.4606]], "relaxed_in": "r²SCAN", "starting_structure": "a measured one from the Crystallography Open Database"}, "values": {"mean_charges_e": {"Zr": 1.79, "P": -0.9}, "charges_of_unlike_sites_e": {"P1": -1.19, "P2": -0.61}, "mean_basin_volumes_Å3": {"Zr": 12.6, "P": 18.9}}, "ground_state": {"method": "r²SCAN", "program": "our DFT code", "energy_above_hull_meV_per_atom": 0, "magnetic_order": "none"}, "run_times": {"this_property": ["Our DFT code, r²SCAN single point with Bader charges (12 atoms, 420 k-points): 23 s on 4 vCPUs (AMD EPYC)."]}}